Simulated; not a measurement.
{"formula": "C10H10Cl2N2OS", "space_group": "P-1", "property": "relaxed structure and formation energy", "method": {"name": "r²SCAN+rVV10", "program": "dft", "known_error": "On molecular and organic crystals with hydrogen in our tests, none with a Hubbard U, it put 14 formation energies 0.1 eV per atom below their measured enthalpies, and made volumes 5% too small, on average. Its competing phases and elements may have used any of our builds. Put on one zero, their energies agreed within 0.13 meV per atom in nine of ten, but about one magnetic run in fifty ended in another state."}, "notes": ["The hull is built from a list of measured and predicted phases of these elements, in the same method. Most of those were relaxed by a learned potential and then loosely by DFT, which in a few left the potential's cell as it was.", "The formation energy leaves out zero-point energy, which matters with so much hydrogen, and in our tests those of compounds rich in N–H bonds lay 0.06 to 0.19 eV per atom below their measured enthalpies.", "The cohesive energy is relative to free atoms, and not to free molecules.", "An organic compound can lie far above the hull and still keep, since its bonds change only over high barriers.", "The groups are judged by their atoms' distances, and leave out bonds to metals.", "A label such as C1 counts that element's sites, in the structure's order.", "The formation energy is relative to graphite, H₂ molecules, O₂ molecules, N₂ molecules, orthorhombic S₈ and Cl₂ molecules.", "Our list of phases has no other structure of this formula, so none was compared.", "In a crystal of molecules, the gap in r²SCAN+rVV10 was typically 35 to 45% narrower than by G₀W₀ in our tests."], "structure": {"cell": {"a": 5.335, "b": 8.783, "c": 12.311, "alpha": 100.58, "beta": 94.16, "gamma": 92.9}, "sites": [["C", "2i", 0.0421, 0.3306, 0.2488], ["C", "2i", 0.0284, 0.766, 0.8526], ["C", "2i", 0.1073, 0.6733, 0.6644], ["C", "2i", 0.2363, 0.3143, 0.7346], ["C", "2i", 0.2441, 0.8646, 0.8673], ["C", "2i", 0.3248, 0.7733, 0.6771], ["C", "2i", 0.351, 0.1435, 0.4406], ["C", "2i", 0.3642, 0.308, 0.6287], ["C", "2i", 0.3697, 0.4254, 0.832], ["C", "2i", 0.3927, 0.8692, 0.7798], ["H", "2i", 0.054, 0.5983, 0.5847], ["H", "2i", 0.0443, 0.35, 0.7201], ["H", "2i", 0.1184, 0.1217, 0.5617], ["H", "2i", 0.2098, 0.4084, 0.2605], ["H", "2i", 0.2143, 0.1973, 0.753], ["H", "2i", 0.2513, 0.4473, 0.9007], ["H", "2i", 0.2973, 0.9374, 0.9473], ["H", "2i", 0.4312, 0.5352, 0.8105], ["H", "2i", 0.4068, 0.6738, 0.5195], ["H", "2i", 0.4388, 0.0543, 0.2081], ["O", "2i", 0.4612, 0.5999, 0.3814], ["N", "2i", 0.2629, 0.1926, 0.5439], ["N", "2i", 0.4627, 0.7637, 0.5839], ["S", "2i", 0.2202, 0.9791, 0.362], ["Cl", "2i", 0.1559, 0.2374, 0.0374], ["Cl", "2i", 0.3513, 0.6552, 0.1162]], "relaxed_in": "r²SCAN+rVV10", "before_relaxation": {"source": "a measured one from the Crystallography Open Database", "space_group": "P-1", "cell": {"a": 5.515, "b": 9.045, "c": 12.387, "alpha": 101, "beta": 94.03, "gamma": 94.78}, "sites": [["C", "2i", 0.0279, 0.3245, 0.2542], ["C", "2i", 0.0407, 0.77, 0.8458], ["C", "2i", 0.1176, 0.6788, 0.661], ["C", "2i", 0.2371, 0.3135, 0.7344], ["C", "2i", 0.2501, 0.8672, 0.8611], ["C", "2i", 0.3303, 0.7764, 0.6739], ["C", "2i", 0.3523, 0.1427, 0.4433], ["C", "2i", 0.3622, 0.3069, 0.6299], ["C", "2i", 0.3729, 0.4195, 0.8326], ["C", "2i", 0.396, 0.8699, 0.775], ["H", "2i", 0.0731, 0.6143, 0.5932], ["H", "2i", 0.0753, 0.3453, 0.7226], ["H", "2i", 0.1404, 0.1388, 0.5594], ["H", "2i", 0.1708, 0.3896, 0.2642], ["H", "2i", 0.2176, 0.2126, 0.7506], ["H", "2i", 0.2654, 0.439, 0.8913], ["H", "2i", 0.294, 0.931, 0.9291], ["H", "2i", 0.4223, 0.5151, 0.8122], ["H", "2i", 0.4257, 0.6856, 0.5312], ["H", "2i", 0.4611, 0.0649, 0.2146], ["O", "2i", 0.4694, 0.6007, 0.3804], ["N", "2i", 0.2694, 0.1903, 0.5463], ["N", "2i", 0.4667, 0.7657, 0.5811], ["S", "2i", 0.2228, 0.9816, 0.3656], ["Cl", "2i", 0.1398, 0.2325, 0.0447], ["Cl", "2i", 0.3641, 0.6583, 0.1188]]}}, "values": {"formation_energy_eV_per_atom": -0.18, "energy_above_hull_meV_per_atom": 269, "cohesive_energy_eV_per_atom": 4.74, "band_gap_eV": 2.86, "gap_is_direct": true, "least_direct_gap_eV": 2.86, "density_g_per_cm3": 1.63, "volume_Å3_per_atom": 10.85, "magnetic_order": "none", "covalent_groups_of_non_metals_per_formula_unit": {"C10H10Cl2N2OS": 1}, "dimensions_of_bonding": 0, "is_polar": false, "nearest_neighbours_Å": {"H–N": 1.03, "C–H": 1.08, "C–O": 1.23, "C–N": 1.34, "C–C": 1.38, "C–S": 1.67, "C–Cl": 1.73}, "neighbours": {"C1, C3, C5 and C10": "1 H at 1.08 to 1.09 Å and 2 C at 1.38 to 1.40 Å (C–C–C 119 to 121°)", "C2": "2 C at 1.39 Å (121° apart) and 1 Cl at 1.73 Å", "C4": "2 H at 1.09 and 1.10 Å (106° apart) and 2 C at 1.51 Å (C–C–C 114°)", "C6": "2 C at 1.40 Å and 1 N at 1.40 Å", "C7": "2 N at 1.34 and 1.39 Å (114° apart) and 1 S at 1.67 Å", "C8": "1 O at 1.23 Å, 1 N at 1.37 Å and 1 C at 1.51 Å", "C9": "2 H at 1.09 Å (109° apart), 1 C at 1.51 Å and 1 Cl at 1.81 Å (C–C–Cl 111°)", "H1, H2, H4, H5, H6, H7, H8 and H10": "1 C at 1.08 to 1.10 Å", "H3": "1 N at 1.03 Å, facing 1 S at 2.31 Å (N–H···S 164°)", "H9": "1 N at 1.03 Å, facing 1 O at 1.76 Å (N–H···O 142°)", "O": "1 C at 1.23 Å", "N1 and N2": "1 H at 1.03 Å and 2 C at 1.34 to 1.40 Å (C–N–C 129 to 132°)", "S": "1 C at 1.67 Å", "Cl1 and Cl2": "1 C at 1.73 to 1.81 Å"}, "lowest_mixture_of_other_formulas": [{"formula": "NH4Cl", "space_group": "P-43m", "share_of_atoms": 0.462, "formation_energy_eV_per_atom": -0.706, "structure_is_from": "the Materials Project"}, {"formula": "C", "share_of_atoms": 0.385}, {"formula": "H2O", "space_group": "R-3", "share_of_atoms": 0.115, "formation_energy_eV_per_atom": -1.067, "structure_is_from": "the Materials Project"}, {"formula": "S", "share_of_atoms": 0.038}], "energy_above_that_mixture_meV_per_atom": 269}, "measured": ["Measured at 298 K: a = 5.515 Å, b = 9.045 Å, c = 12.387 Å, α = 101.00°, β = 94.03° and γ = 94.78° (Yamin et al., Acta Crystallographica E, 2013; COD 2238767). The relaxed volume is 6.3% smaller. In the measured cell, the relaxed fractional coordinates put every atom but H within 0.15 Å of its measured place, and every H within 0.28 Å. A measured place of H is often rough, above all where it was found with X-rays, which hardly see H and put it too near the atom that it is bonded to."], "notes_on_the_results": {"notes": ["DFT reaches this structure both by itself and after a learned potential has taken the relaxation's first steps. No distortion of lower symmetry was looked for, except any that an order of spins or orbitals brings, so the crystal may be unstable against one.", "Its volume ends 6% smaller than in the measured structure from which it began. The calculation leaves out thermal and zero-point expansion.", "The strongest bonds, judged by their lengths, form separate C₁₀H₁₀ON₂SCl₂ groups, and the shortest contact between those is H–H at 2.23 Å. Between atoms other than H it is C–O at 3.28 Å.", "No moments survive from a start with parallel spins.", "The band gap is direct, at the zone-boundary point k = (0.5, −0.5, 0.5). The valence bands are as high at the zone-boundary point k = (0.5, 0, −0.5), to within 0.01 eV. Here k is in the reciprocal axes of the conventional cell."]}, "run_times": {"relaxation_and_ground_state": ["The learned potential PET-MAD, first guess at the structure, which DFT may not use (52 atoms): 26 s on 4 vCPUs (AMD EPYC).", "r²SCAN+rVV10 single point, 2 runs (52 atoms, 20 k-points, spin-polarised): 7 to 19 s each on 16 vCPUs (AMD EPYC).", "r²SCAN+rVV10 relaxation, 3 runs (52 atoms): from 24 s (84 k-points, 2 steps) to 36 s (20 k-points, 14 steps) on 16 vCPUs (AMD EPYC), summing to 86 s.", "r²SCAN+rVV10 single point with band energies, 2 runs (52 atoms, 20 k-points): 7 s (bands at 15 k-points) and 23 s (bands at 82 k-points) on 16 vCPUs (AMD EPYC).", "Together these used 40 vCPU-minutes."]}}